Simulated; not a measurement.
{"series": "The resistance that guests add to the Σ17 (410)[001] symmetric tilt boundary of Cu (fcc)", "what_changes": "the guest", "about": "These values are gathered from the members' own records, and the series may have further members that aren't given here. A pair of members is compared in the methods that have both. The methods disagree on it if two put it in opposite orders, each by more than any stated margin, and it's otherwise too close to tell if one is within that margin. Signs are counted likewise. A percentage is null where the mean size is within the margin. Agreement between methods doesn't show that they're right.", "quantities": [{"quantity": "the added specific resistance at 1.26 guests per nm², in fΩ m²", "methods_and_checks": [{"for": ["Ag", "Al", "B", "C", "Cl", "F", "H", "Mg", "N", "Ni", "O", "P", "S", "Sc", "Si", "Ta", "W", "Zn"], "about": "Landauer transmission from plane-wave DFT, in r²SCAN, PBEsol and LAK (the meta-GGA of Lebeda, Aschebrock and Kümmel), across one flat, ordered boundary that r²SCAN relaxed from potentials' proposals. The resistance leaves out the perfect crystals' ballistic one. We found no usable measurement of what a known amount of an impurity adds to a boundary's resistance. On elemental metals' clean boundaries this method missed its lab check, as in earlier studies, since real polycrystals resisted up to several times as much. The guests are an ordered array, relaxed from the lowest site that a dilute search found."}, {"for": ["Co", "Mn", "Ru", "Ti"], "about": "The resistance leaves out the perfect crystals' ballistic one. We found no usable measurement of what a known amount of an impurity adds to a boundary's resistance. On elemental metals' clean boundaries this method missed its lab check, as in earlier studies, since real polycrystals resisted up to several times as much. The guests are an ordered array, relaxed from the lowest site that a dilute search found."}], "members": [{"member": "Ag", "note": "The clean boundary has 0.129 fΩ m² in r²SCAN. In r²SCAN and PBEsol and LAK this cell or the clean one lacks the second, refined self-consistent run, so their difference is less sure.", "r²SCAN": 0.009, "PBEsol": 0.009, "LAK": 0.01}, {"member": "Al", "note": "The clean boundary has 0.129 fΩ m² in r²SCAN. In r²SCAN and PBEsol and LAK this cell or the clean one lacks the second, refined self-consistent run, so their difference is less sure.", "r²SCAN": -0.006, "PBEsol": -0.008, "LAK": -0.002}, {"member": "B", "note": "The clean boundary has 0.129 fΩ m² in r²SCAN. In r²SCAN and PBEsol and LAK this cell or the clean one lacks the second, refined self-consistent run, so their difference is less sure.", "r²SCAN": 0.033, "PBEsol": 0.031, "LAK": 0.036}, {"member": "C", "note": "The clean boundary has 0.129 fΩ m² in r²SCAN. In r²SCAN and PBEsol and LAK this cell or the clean one lacks the second, refined self-consistent run, so their difference is less sure.", "r²SCAN": 0.167, "PBEsol": 0.162, "LAK": 0.173}, {"member": "Cl", "note": "The clean boundary has 0.129 fΩ m² in r²SCAN. In r²SCAN and PBEsol and LAK this cell or the clean one lacks the second, refined self-consistent run, so their difference is less sure.", "r²SCAN": 0.177, "PBEsol": 0.172, "LAK": 0.181}, {"member": "Co", "r²SCAN": 0.006, "PBEsol": 0.089, "LDA": 0.112}, {"member": "F", "note": "The clean boundary has 0.129 fΩ m² in r²SCAN. In r²SCAN and PBEsol and LAK this cell or the clean one lacks the second, refined self-consistent run, so their difference is less sure.", "r²SCAN": 0.115, "PBEsol": 0.112, "LAK": 0.118}, {"member": "H", "note": "The clean boundary has 0.129 fΩ m² in r²SCAN. In r²SCAN and PBEsol and LAK this cell or the clean one lacks the second, refined self-consistent run, so their difference is less sure.", "r²SCAN": 0.022, "PBEsol": 0.02, "LAK": 0.024}, {"member": "Mg", "note": "The clean boundary has 0.129 fΩ m² in r²SCAN. In r²SCAN and PBEsol and LAK this cell or the clean one lacks the second, refined self-consistent run, so their difference is less sure.", "r²SCAN": 0.002, "PBEsol": 0.002, "LAK": 0.001}, {"member": "Mn", "r²SCAN": 0.016, "PBEsol": 0.032, "LDA": 0.038}, {"member": "N", "note": "The clean boundary has 0.129 fΩ m² in r²SCAN. In r²SCAN and PBEsol and LAK this cell or the clean one lacks the second, refined self-consistent run, so their difference is less sure.", "r²SCAN": 0.184, "PBEsol": 0.181, "LAK": 0.185}, {"member": "Ni", "note": "The clean boundary has 0.129 fΩ m² in r²SCAN. In r²SCAN the guest hardly binds to this boundary, if at all, so it wouldn't gather there. Its site lies 3.2 Å from the plane, inside a grain. In r²SCAN and PBEsol and LAK this cell or the clean one lacks the second, refined self-consistent run, so their difference is less sure.", "r²SCAN": 0.019, "PBEsol": 0.019, "LAK": 0.019}, {"member": "O", "note": "The clean boundary has 0.129 fΩ m² in r²SCAN. In r²SCAN and PBEsol and LAK this cell or the clean one lacks the second, refined self-consistent run, so their difference is less sure.", "r²SCAN": 0.138, "PBEsol": 0.136, "LAK": 0.138}, {"member": "P", "note": "The clean boundary has 0.129 fΩ m² in r²SCAN. In r²SCAN and PBEsol and LAK this cell or the clean one lacks the second, refined self-consistent run, so their difference is less sure.", "r²SCAN": 0.104, "PBEsol": 0.098, "LAK": 0.11}, {"member": "Ru", "r²SCAN": 0.121, "PBEsol": 0.174, "LDA": 0.176}, {"member": "S", "note": "The clean boundary has 0.129 fΩ m² in r²SCAN. In r²SCAN and PBEsol and LAK this cell or the clean one lacks the second, refined self-consistent run, so their difference is less sure.", "r²SCAN": 0.155, "PBEsol": 0.15, "LAK": 0.16}, {"member": "Sc", "note": "The clean boundary has 0.129 fΩ m² in r²SCAN. In r²SCAN and PBEsol and LAK this cell or the clean one lacks the second, refined self-consistent run, so their difference is less sure.", "r²SCAN": 0.076, "PBEsol": 0.079, "LAK": 0.075}, {"member": "Si", "note": "The clean boundary has 0.129 fΩ m² in r²SCAN. In r²SCAN and PBEsol and LAK this cell or the clean one lacks the second, refined self-consistent run, so their difference is less sure.", "r²SCAN": 0.047, "PBEsol": 0.042, "LAK": 0.052}, {"member": "Ta", "note": "The clean boundary has 0.129 fΩ m² in r²SCAN. In r²SCAN and PBEsol and LAK this cell or the clean one lacks the second, refined self-consistent run, so their difference is less sure.", "r²SCAN": 0.224, "PBEsol": 0.226, "LAK": 0.22}, {"member": "Ti", "r²SCAN": 0.153, "PBEsol": 0.165, "LDA": 0.168}, {"member": "W", "note": "The clean boundary has 0.129 fΩ m² in r²SCAN. In r²SCAN and PBEsol and LAK this cell or the clean one lacks the second, refined self-consistent run, so their difference is less sure.", "r²SCAN": 0.277, "PBEsol": 0.283, "LAK": 0.273}, {"member": "Zn", "note": "The clean boundary has 0.129 fΩ m² in r²SCAN. In r²SCAN and PBEsol and LAK this cell or the clean one lacks the second, refined self-consistent run, so their difference is less sure.", "r²SCAN": -0.011, "PBEsol": -0.01, "LAK": -0.01}], "agreement": {"margin": 0.0039, "PBEsol against r²SCAN": {"on_each_member's_sign": {"agree": 21, "disagree": 0, "too_close_to_tell": 1}, "on_each_pair's_order": {"agree": 212, "disagree": 11, "too_close_to_tell": 8}, "mean_difference": 0.00618, "mean_absolute_difference_as_percent_of_the_mean_size": 10.5, "mean_absolute_difference_in_changes_between_members_as_percent_of_their_mean_size": 17.3}, "LAK against r²SCAN": {"on_each_member's_sign": {"agree": 16, "disagree": 0, "too_close_to_tell": 2}, "on_each_pair's_order": {"agree": 151, "disagree": 0, "too_close_to_tell": 2}, "mean_difference": 0.00172, "mean_absolute_difference_as_percent_of_the_mean_size": 2.9, "mean_absolute_difference_in_changes_between_members_as_percent_of_their_mean_size": 3.5}, "LDA against r²SCAN": {"on_each_member's_sign": {"agree": 4, "disagree": 0}, "on_each_pair's_order": {"agree": 4, "disagree": 2}, "mean_difference": 0.0495, "mean_absolute_difference_as_percent_of_the_mean_size": 66.9, "mean_absolute_difference_in_changes_between_members_as_percent_of_their_mean_size": 56.0}}}, {"quantity": "the added specific resistance at 3.79 guests per nm², in fΩ m²", "methods_and_checks": [{"for": ["Ag", "Al", "B", "C", "Cl", "F", "H", "Mg", "N", "Ni", "O", "P", "S", "Sc", "Si", "Ta", "Ti", "W", "Zn"], "about": "Landauer transmission from plane-wave DFT, in r²SCAN, PBEsol and LAK (the meta-GGA of Lebeda, Aschebrock and Kümmel), across one flat, ordered boundary that r²SCAN relaxed from potentials' proposals. The resistance leaves out the perfect crystals' ballistic one. We found no usable measurement of what a known amount of an impurity adds to a boundary's resistance. On elemental metals' clean boundaries this method missed its lab check, as in earlier studies, since real polycrystals resisted up to several times as much. The guests are an ordered array, relaxed from the lowest site that a dilute search found."}, {"for": ["Co", "Mn", "Ru"], "about": "The resistance leaves out the perfect crystals' ballistic one. We found no usable measurement of what a known amount of an impurity adds to a boundary's resistance. On elemental metals' clean boundaries this method missed its lab check, as in earlier studies, since real polycrystals resisted up to several times as much. The guests are an ordered array, relaxed from the lowest site that a dilute search found."}], "members": [{"member": "Ag", "note": "The clean boundary has 0.129 fΩ m² in r²SCAN. In r²SCAN and PBEsol and LAK this cell or the clean one lacks the second, refined self-consistent run, so their difference is less sure.", "r²SCAN": 0.03, "PBEsol": 0.029, "LAK": 0.033}, {"member": "Al", "note": "The clean boundary has 0.129 fΩ m² in r²SCAN. In r²SCAN and PBEsol and LAK this cell or the clean one lacks the second, refined self-consistent run, so their difference is less sure.", "r²SCAN": 0.04, "PBEsol": 0.03, "LAK": 0.054}, {"member": "B", "note": "The clean boundary has 0.129 fΩ m² in r²SCAN. In r²SCAN and PBEsol and LAK this cell or the clean one lacks the second, refined self-consistent run, so their difference is less sure.", "r²SCAN": 0.179, "PBEsol": 0.175, "LAK": 0.186}, {"member": "C", "note": "The clean boundary has 0.129 fΩ m² in r²SCAN. In r²SCAN and PBEsol and LAK this cell or the clean one lacks the second, refined self-consistent run, so their difference is less sure.", "r²SCAN": 0.41, "PBEsol": 0.397, "LAK": 0.431}, {"member": "Cl", "note": "The clean boundary has 0.129 fΩ m² in r²SCAN. From its start at the searched site the grains slid by 0.4 Å, and neighbours' distances changed by up to 0.4 Å. So the boundary has changed its form, and the added resistance includes that. In r²SCAN and PBEsol and LAK this cell or the clean one lacks the second, refined self-consistent run, so their difference is less sure.", "r²SCAN": 0.588, "PBEsol": 0.546, "LAK": 0.615}, {"member": "Co", "r²SCAN": 0.031, "PBEsol": 0.265, "LDA": 0.257}, {"member": "F", "note": "The clean boundary has 0.129 fΩ m² in r²SCAN. From its start at the searched site the grains slid by 0.4 Å, and neighbours' distances changed by up to 0.3 Å. So the boundary has changed its form, and the added resistance includes that. In r²SCAN and PBEsol and LAK this cell or the clean one lacks the second, refined self-consistent run, so their difference is less sure.", "r²SCAN": 0.371, "PBEsol": 0.35, "LAK": 0.38}, {"member": "H", "note": "The clean boundary has 0.129 fΩ m² in r²SCAN. In r²SCAN and PBEsol and LAK this cell or the clean one lacks the second, refined self-consistent run, so their difference is less sure.", "r²SCAN": 0.074, "PBEsol": 0.067, "LAK": 0.082}, {"member": "Mg", "note": "The clean boundary has 0.129 fΩ m² in r²SCAN. In r²SCAN and PBEsol and LAK this cell or the clean one lacks the second, refined self-consistent run, so their difference is less sure.", "r²SCAN": 0.009, "PBEsol": 0.008, "LAK": 0.007}, {"member": "Mn", "r²SCAN": 0.031, "PBEsol": 0.06, "LDA": 0.07}, {"member": "N", "note": "The clean boundary has 0.129 fΩ m² in r²SCAN. In r²SCAN and PBEsol and LAK this cell or the clean one lacks the second, refined self-consistent run, so their difference is less sure.", "r²SCAN": 0.523, "PBEsol": 0.504, "LAK": 0.537}, {"member": "Ni", "note": "The clean boundary has 0.129 fΩ m² in r²SCAN. In r²SCAN the guest hardly binds to this boundary, if at all, so it wouldn't gather there. Its site lies 3.2 Å from the plane, inside a grain. In r²SCAN and PBEsol and LAK this cell or the clean one lacks the second, refined self-consistent run, so their difference is less sure.", "r²SCAN": 0.072, "PBEsol": 0.071, "LAK": 0.074}, {"member": "O", "note": "The clean boundary has 0.129 fΩ m² in r²SCAN. In r²SCAN and PBEsol and LAK this cell or the clean one lacks the second, refined self-consistent run, so their difference is less sure.", "r²SCAN": 0.537, "PBEsol": 0.515, "LAK": 0.547}, {"member": "P", "note": "The clean boundary has 0.129 fΩ m² in r²SCAN. In r²SCAN and PBEsol and LAK this cell or the clean one lacks the second, refined self-consistent run, so their difference is less sure.", "r²SCAN": 0.31, "PBEsol": 0.291, "LAK": 0.331}, {"member": "Ru", "r²SCAN": 0.314, "PBEsol": 0.406, "LDA": 0.408}, {"member": "S", "note": "The clean boundary has 0.129 fΩ m² in r²SCAN. In r²SCAN and PBEsol and LAK this cell or the clean one lacks the second, refined self-consistent run, so their difference is less sure.", "r²SCAN": 0.515, "PBEsol": 0.474, "LAK": 0.547}, {"member": "Sc", "note": "The clean boundary has 0.129 fΩ m² in r²SCAN. In r²SCAN and PBEsol and LAK this cell or the clean one lacks the second, refined self-consistent run, so their difference is less sure.", "r²SCAN": 0.12, "PBEsol": 0.126, "LAK": 0.118}, {"member": "Si", "note": "The clean boundary has 0.129 fΩ m² in r²SCAN. In r²SCAN and PBEsol and LAK this cell or the clean one lacks the second, refined self-consistent run, so their difference is less sure.", "r²SCAN": 0.175, "PBEsol": 0.164, "LAK": 0.19}, {"member": "Ta", "note": "The clean boundary has 0.129 fΩ m² in r²SCAN. In r²SCAN and PBEsol and LAK this cell or the clean one lacks the second, refined self-consistent run, so their difference is less sure.", "r²SCAN": 0.443, "PBEsol": 0.444, "LAK": 0.439}, {"member": "Ti", "note": "The clean boundary has 0.129 fΩ m² in r²SCAN. In r²SCAN and PBEsol and LAK this cell or the clean one lacks the second, refined self-consistent run, so their difference is less sure.", "r²SCAN": 0.288, "PBEsol": 0.293, "LAK": 0.286}, {"member": "W", "note": "The clean boundary has 0.129 fΩ m² in r²SCAN. In r²SCAN and PBEsol and LAK this cell or the clean one lacks the second, refined self-consistent run, so their difference is less sure.", "r²SCAN": 0.644, "PBEsol": 0.643, "LAK": 0.65}, {"member": "Zn", "note": "The clean boundary has 0.129 fΩ m² in r²SCAN. In r²SCAN and PBEsol and LAK this cell or the clean one lacks the second, refined self-consistent run, so their difference is less sure.", "r²SCAN": -0.014, "PBEsol": -0.014, "LAK": -0.012}], "agreement": {"margin": 0.0039, "PBEsol against r²SCAN": {"on_each_member's_sign": {"agree": 22, "disagree": 0}, "on_each_pair's_order": {"agree": 216, "disagree": 9, "too_close_to_tell": 6}, "mean_difference": 0.007, "mean_absolute_difference_as_percent_of_the_mean_size": 10.1, "mean_absolute_difference_in_changes_between_members_as_percent_of_their_mean_size": 17.9}, "LAK against r²SCAN": {"on_each_member's_sign": {"agree": 19, "disagree": 0}, "on_each_pair's_order": {"agree": 167, "disagree": 2, "too_close_to_tell": 2}, "mean_difference": 0.00953, "mean_absolute_difference_as_percent_of_the_mean_size": 3.8, "mean_absolute_difference_in_changes_between_members_as_percent_of_their_mean_size": 4.6}, "LDA against r²SCAN": {"on_each_member's_sign": {"agree": 3, "disagree": 0}, "on_each_pair's_order": {"agree": 2, "disagree": 0, "too_close_to_tell": 1}, "mean_difference": 0.12, "mean_absolute_difference_as_percent_of_the_mean_size": 95.5, "mean_absolute_difference_in_changes_between_members_as_percent_of_their_mean_size": 66.1}}}]}